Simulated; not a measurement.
{"formula": "Ce3Si6N11", "space_group": "P4bm", "property": "effective masses", "method": {"name": "r²SCAN without spin–orbit coupling or phonons, as the bare bands' conductivity masses, averaged over each edge's carriers at 300 K", "program": "The DFT code and BoltzTraP2 26.3.1"}, "notes": ["A carrier's mass is the harmonic mean over directions.", "The distance to the next band is the least at one k-point, among the states within 0.1 eV of the edge.", "The masses are averaged over magnetic domains.", "A density-of-states mass is that of one band with both spins which would hold as many carriers.", "The moments are held in their order, which a real crystal may have lost at 300 K. Another order, even of nearly the same energy, can halve or double a heavy mass.", "Values are capped at 50 mₑ. A heavier mass is only rough, and the interpolation's noise can make it far too light.", "The remaining notes are on the crystal's structure and ground state.", "r²SCAN leaves the 4f electron of trivalent Ce at the Fermi level, which can make an insulator a metal. A partly filled 4f shell has several states in r²SCAN, and a calculation can end in one that is up to 0.1 eV per atom above the lowest.", "Beside the open 4f shell of trivalent Ce, Eu or Yb, the gap in r²SCAN usually opens at the 4f levels, and was 4 to 8 times too narrow in our tests on five oxides.", "r²SCAN can choose the wrong magnetic order, or give one to a crystal that really has none."], "caution": "Some of these results are doubtful; see the notes after them.", "values": {"electron_mass_mₑ": 20, "electron_masses_by_direction_mₑ": {"in the ab plane": 14, "along c": "over 50"}, "electron_density_of_states_mass_mₑ": 8.4, "effective_density_of_conduction_states_at_300_K_per_cm3": 6.1e+20, "conduction_bottom_at": "Γ", "distance_to_the_next_conduction_band_of_its_spin_eV": 0.0, "distance_to_the_conduction_bottom_of_the_other_spin_eV": 0.6, "hole_mass_mₑ": "over 50", "hole_masses_by_direction_mₑ": {"in the ab plane": "over 50", "along c": "over 50"}, "hole_density_of_states_mass_mₑ": 19, "effective_density_of_valence_states_at_300_K_per_cm3": 2.1e+21, "valence_top_at": "Γ", "distance_to_the_next_valence_band_of_its_spin_eV": 0.0, "distance_to_the_valence_top_of_the_other_spin_eV": 1.97}, "structure": {"cell": {"a": 10.133, "c": 4.853}, "sites": [["Ce", "2a", 0, 0, 0], ["Ce", "4c", 0.1805, 0.6805, 0.0052], ["Si", "4c", 0.3827, 0.8827, 0.0469], ["Si", "8d", 0.0787, 0.2093, 0.5357], ["N", "2b", 0.5, 0, 0.0719], ["N", "4c", 0.3465, 0.8465, 0.7], ["N", "8d", 0.0749, 0.2312, 0.1832], ["N", "8d", 0.0797, 0.8215, 0.6457]], "relaxed_in": "r²SCAN", "starting_structure": "a calculated one from the Materials Project"}, "ground_state": {"method": "r²SCAN", "program": "dft", "energy_above_hull_meV_per_atom": 0, "magnetic_order": "ferromagnetic", "kind_of_order_is_decided_in_this_method": false}, "notes_on_the_results": {"notes": ["Electrons, whose edge lies at Γ: 13.9 mₑ in the ab plane and 120 along c, with a harmonic mean of 19.7. Their density-of-states mass, that of one band with both spins which would hold as many carriers as all their valleys do, is 8.35 mₑ. At the edge's own wavevector, the next band of its spin lies 0.03 eV higher. Among the states within 0.1 eV of the edge, that vertical distance falls to zero. The other spin's edge lies about 0.60 eV higher.", "Holes, whose edge lies at Γ: 800 mₑ in the ab plane and 80 along c, with a harmonic mean of 200. Their density-of-states mass, that of one band with both spins which would hold as many carriers as all their valleys do, is 19.4 mₑ. At the edge's own wavevector, the next band of its spin lies 0.01 eV lower. Among the states within 0.1 eV of the edge, that vertical distance falls to zero. The other spin's edge lies about 1.97 eV lower.", "HSE06 puts the conduction bottom at Z, so the electrons' masses may differ from these.", "The gap of these bands, 0.66 eV, is well under HSE06's, 3.53, so their edges may be other states than the real ones, or have other shapes.", "The conduction band may be cerium's 4f, which r²SCAN misplaces.", "The remaining notes are on the crystal's structure and ground state.", "A distortion to a lower symmetry shifts atoms by up to 0.01 Å, which is averaged out in the structure that is given."], "on_the_method": {"known_error": "We have no test on magnets or on bands as narrow as its electrons' and holes', whose masses depend strongly on the functional, and whose real carriers often hop as small polarons."}}, "run_times": {"this_property": ["r²SCAN single point with band energies, with its SCF unconverged, 4 runs (40 atoms, 72 k-points, spin-polarised): from 6.7 min (bands at 320 k-points) to 8.0 min (bands at 109 k-points) on 16 vCPUs (AMD EPYC), summing to 29 min.", "r²SCAN single point with band energies, 4 runs (40 atoms, 72 k-points, spin-polarised): from 7.2 min (bands at 28 k-points) to 37 min (bands at 320 k-points) on 16 vCPUs (AMD EPYC), summing to 87 min.", "BoltzTraP2, band interpolation and Boltzmann transport (40 atoms, 24 bands, 105 irreducible k-points): 5 s on 4 vCPUs (AMD EPYC).", "Together these used 31 vCPU-hours."]}}